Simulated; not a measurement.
{"formula": "AgAsSe2", "space_group": "R-3m", "property": "the gap in a hybrid that is tuned to an exact condition in this crystal", "method": {"name": "an optimally tuned hybrid, starting from the crystal as relaxed in r²SCAN", "program": "Our DFT code; Quantum ESPRESSO 7.5 and the patched development version 8.0dev_s227 for the tuning; Wannier90 4.0.3", "run_in": "an optimally tuned hybrid with spin–orbit coupling", "in_general": "It is a PBE-based variant of Wing et al.'s hybrid (arXiv:2012.03278). Exact exchange has a share 1/ε∞ at long range. At short range it is tuned until removing an electron from a valence Wannier function costs its level's depth. Elements beyond Ni bring spin–orbit coupling. On 16 simple solids' measured cells, ours missed measured gaps by 0.13 eV on average, 0.4 at worst, allowing for omitted zero-point motion. Quantum ESPRESSO gives the energies, Wannier90 the function, pydefect the images' term and our DFT code the bands. Our own scripts find the share and the function's level and spread, and take spin–orbit coupling and off-mesh edges from a simpler hybrid.", "caveats": ["With r²SCAN's permittivity in place of a hybrid's, this version's gaps lay 0.1 eV under the published method's on average in 16 solids, and 0.3 eV under at most."]}, "notes": ["The crystal as relaxed in r²SCAN was calculated, with no atom moved, in a hybrid based on PBE whose share of exact exchange changes smoothly with the distance between electrons, from one value to another, and is half-way at 1.3 Å. That distance, set by a range parameter of 0.2 per bohr, is held fixed. Quantum ESPRESSO and Wannier90 tuned the share, and our DFT code gave the bands.", "The share at short range was tuned on a Wannier function of the topmost isolated valence bands (11 per formula unit). Of the functions nearest to Se, which make up 86% of the levels near the valence top, it had the highest mean level in a first trial. Its centre is 0.36 Å from Se, and its spread is 4.07 Å²."], "caution": "Some of these results are doubtful; see the notes after them.", "values": {"band_gap_by_the_optimally_tuned_hybrid_in_eV": 0.18, "excess_of_the_least_direct_gap_over_the_band_gap_by_the_optimally_tuned_hybrid_in_eV": 0.81, "tuned_share_of_exact_exchange_at_short_range_in_%": 17.2, "spread_of_the_Wannier_function_that_it's_tuned_on_in_Å²": 4.07}, "structure": {"cell": {"a": 3.892, "c": 19.619}, "sites": [["Ag", "3a", 0, 0, 0], ["As", "3b", 0, 0, 0.5], ["Se", "6c", 0, 0, 0.2454]], "relaxed_in": "r²SCAN", "starting_structure": "a measured one from the Crystallography Open Database"}, "notes_on_the_results": {"notes": ["At long range the share is 3.6%, the inverse of the electronic permittivity, which by perturbation theory in r²SCAN is 28.1, the mean of the principal values 19.2, 32.6 and 32.6. One share is a rough description of screening that differs so much by direction.", "In exact theory, taking an electron out of the highest filled level costs just that level's depth. A solid's bands are too spread out to show whether a hybrid obeys this, so it is asked of the function. In a cell of 44 atoms, with 0.08 eV added for the hole's periodic images, taking the electron out cost within 0.01 eV of the depth at a share of 17%, and 0.06 eV less than the depth at a share of 21%. A straight line through those gives the tuned share, 17.2%. An error of a tenth in the images' term would move that by 0.5 points.", "Band gap in the tuned hybrid, with spin–orbit coupling: 0.18 eV, indirect, from a point near k = (0.21, 0.21, 0) to the zone-boundary point k = (0, 0, 1.5). The least direct gap is 0.98 eV, at a point near k = (0, 0.18, 0.19). Without the coupling the band gap is the same. Here k is in the reciprocal axes of the conventional cell."]}, "run_times": {"this_calculation": ["Our DFT code, r²SCAN DFPT permittivity and Born charges with their ground state (4 atoms, 256 k-points, 2,048-point k-mesh for the field's response in a reduced basis, 4,840-point k-mesh for the sum of the electric susceptibility): 2.7 min on 16 vCPUs (AMD EPYC).", "pydefect, image-charge correction: 2 s on 4 vCPUs (AMD EPYC).", "Our DFT code, PBE-based global hybrid single point, 2 runs (4 atoms, 196 k-points): 11 to 23 s each on 16 vCPUs (AMD EPYC).", "Our DFT code, PBE-based global hybrid single point with band energies (4 atoms, 196 k-points, bands at 8 k-points): 61 s on 16 vCPUs (AMD EPYC).", "Our DFT code, range-separated hybrid single point (4 atoms, 196 k-points): 14 s on 16 vCPUs (AMD EPYC).", "Our DFT code, r²SCAN+SOC single point with band energies (4 atoms, 196 k-points, with a search for the band edges over many further k-points): 29 s on 16 vCPUs (AMD EPYC).", "Our DFT code, PBE-based global hybrid+SOC single point (4 atoms, 196 k-points): 1.9 min on 16 vCPUs (Intel Xeon).", "Our DFT code, PBE-based global hybrid+SOC single point with band energies (4 atoms, 196 k-points, bands at 3 k-points): 2.8 min on 16 vCPUs (Intel Xeon)."]}}